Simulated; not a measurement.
{"formula": "IrP3", "space_group": "Im-3", "property": "Raman spectrum", "method": {"name": "harmonic modes at Γ, from force constants, Born charges and Raman tensors by perturbation theory in r²SCAN, with Placzek's formula for a powder's areas at 532 nm and 300 K, off resonance", "program": "The DFT code, with our own scripts for the modes, their symmetries and their areas", "known_error": "In our tests on 40 insulators, half of 110 measured Raman lines were met within 1.4%, and nine in ten within 7%."}, "notes": ["Strongest means of largest area. Widths aren't calculated, and a narrow line may stand taller.", "Only a few kinds of bond are examined in naming a mode's motion, so it may also stretch others.", "The values leave out spin–orbit coupling."], "caution": "Some of these results are doubtful; see the notes after them.", "values": {"lines_allowed_by_symmetry": 8, "strongest_line_cm-1": null, "strongest_line_percent_of_area": null, "strongest_line_efficiency_1e-9_per_cm_per_sr": null, "total_efficiency_1e-9_per_cm_per_sr": null, "lines": [{"frequency_cm-1": 238, "symmetry": "Tg", "area_percent_of_strongest": null, "kinetic_energy_and_motion": "P 100%"}, {"frequency_cm-1": 333, "symmetry": "Tg", "area_percent_of_strongest": null, "kinetic_energy_and_motion": "P 100%"}, {"frequency_cm-1": 364, "symmetry": "Eg", "area_percent_of_strongest": null, "kinetic_energy_and_motion": "P 100%; stretches P–P"}, {"frequency_cm-1": 396, "symmetry": "Ag", "area_percent_of_strongest": null, "kinetic_energy_and_motion": "P 100%; stretches P–P"}, {"frequency_cm-1": 398, "symmetry": "Tg", "area_percent_of_strongest": null, "kinetic_energy_and_motion": "P 100%; stretches Ir–P"}, {"frequency_cm-1": 463, "symmetry": "Tg", "area_percent_of_strongest": null, "kinetic_energy_and_motion": "P 100%; stretches Ir–P"}, {"frequency_cm-1": 471, "symmetry": "Ag", "area_percent_of_strongest": null, "kinetic_energy_and_motion": "P 100%; stretches P–P"}, {"frequency_cm-1": 488, "symmetry": "Eg", "area_percent_of_strongest": null, "kinetic_energy_and_motion": "P 100%; stretches P–P"}], "optical_modes_by_where_symmetry_allows_them": {"Raman": "2Ag + 2Eg + 4Tg", "infrared": "7Tu", "neither Raman nor infrared": "2Au + 2Eu"}, "mean_electronic_permittivity": 12.78}, "structure": {"cell": {"a": 8.043}, "sites": [["Ir", "8c", 0.25, 0.25, 0.25], ["P", "24g", 0, 0.1392, 0.3542]], "relaxed_in": "r²SCAN", "starting_structure": "a calculated one from the Materials Project"}, "ground_state": {"method": "r²SCAN", "program": "dft", "energy_above_hull_meV_per_atom": 0, "magnetic_order": "none"}, "notes_on_the_results": {"notes": ["In r²SCAN the least direct gap is only 0.61 eV, under our limit of 0.7 eV, below which a response of third order depends strongly on the gap, and may not be converged. So the lines' areas are unsettled, and nothing that rests on them counts as a value.", "By the unsettled areas, the line of largest area, at 396 cm⁻¹ and of symmetry Ag, has an efficiency of 723 × 10⁻⁹ per cm and steradian, and 40% of the area of all the lines. Together, they have 1797 × 10⁻⁹ per cm and steradian.", "In the vibration at 396 cm⁻¹, with the largest move of an atom taken as 0.1 Å, the first-order changes of length include −0.06 to +0.19 Å for P–P (2.24 to 2.35 Å long, and changing most at 2.35) and −0.02 Å for Ir–P (2.35 Å long).", "With a least direct gap of only 0.61 eV in r²SCAN, the Raman strengths are rough, and in our test a gap of 1.2 eV gave ZnO the wrong strongest line. They grow fast as a gap narrows, so any error in the gap shows in them, and a laser of 2.33 eV that is near the real gap, or above it, gives other strengths, by resonance.", "A separate calculation of its harmonic spectrum, by frozen waves, found no imaginary mode at its own wavevectors.", "The remaining notes are on the crystal's structure and ground state.", "In r²SCAN, a gap as narrow as this crystal's is often half the real one, or less."]}, "run_times": {"this_property": ["r²SCAN DFPT Γ-point phonons, permittivity and Born charges with their ground state (16 atoms, 6×6×6 k-mesh, further k-points of its own for the field's response): 79 s on 16 vCPUs (AMD EPYC).", "r²SCAN DFPT Raman tensors and χ⁽²⁾ with their ground state (16 atoms, 4×4×4 k-mesh, 9×9×9 k-mesh for the density and further k-points of its own for the field's response): 4.3 min on 16 vCPUs (AMD EPYC).", "Together these used 91 vCPU-minutes."]}}